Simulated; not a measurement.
{"formula": "GdAl3", "space_group": "R-3m", "property": "surface energy and work function", "of": {"face": "(1 0 -1 1)", "termination": "half a plane of GdAl, with Gd at 1.13 Å beneath it as cut"}, "method": {"name": "r²SCAN on a slab", "program": "dft", "known_error": "In our r²SCAN tests on four faces of Fe and Ni, work functions were 0.25 to 1.0 eV too low, and Fe's mean surface energy matched measurement; other magnets' are untested."}, "notes": ["The slab was started in the crystal's magnetic order, and no other was tried at the face.", "The surface stress is rough: in our test on one face of a metal, it went from 0.8 to 1.9 N/m with the mesh and the thickness.", "The moments are sizes, for each element's outermost atoms, however deep those lie. Each is within a sphere whose radius is about 0.4 of its atom's shortest bond, so a change in that bond at the face changes the value by that alone.", "The cut leaves half of one plane on each side, and a face that ends in a whole plane can have very different values.", "The cut breaks 26.6 Gd–Al (3.03 to 3.12 Å) and 8.9 Al–Al (2.87 to 3.11 Å) bonds per nm², for the two new faces together.", "The slab is bare and stoichiometric. A learned potential (PET-OMat, with Tb for Gd) chose its cut and starting positions, from which r²SCAN relaxed it. A reconstruction may have been missed, and no other thickness was tried.", "The remaining notes are on the crystal's structure and ground state.", "r²SCAN can choose the wrong magnetic order in a metal."], "caution": "The crystal's structure or ground state is in some doubt; see the notes after the results.", "values": {"surface_energy_J_per_m2": 1.26, "work_function_eV": 3.31, "tensile_surface_stress_averaged_over_directions_N_per_m": 1.4, "outer_atoms_move_out_from_slab_middle_A": {"Gd": -0.07, "Al": -0.42}, "moment_within_spheres_of_topmost_atoms_μB": {"Gd": 7.23}, "their_moment_within_spheres_in_the_crystal_μB": {"Gd": 7.17}}, "structure": {"cell": {"a": 6.22, "c": 21.08}, "sites": [["Gd", "3a", 0, 0, 0], ["Gd", "6c", 0, 0, 0.2173], ["Al", "9e", 0.5, 0, 0], ["Al", "18h", 0.1451, 0.8549, 0.5566]], "relaxed_in": "r²SCAN", "starting_structure": "a calculated one from the Open Quantum Materials Database", "slab": {"atoms": 48, "thickness_A": 10.4, "surface_cell": {"a": 6.22, "b": 14.51, "gamma": 90.0}}}, "ground_state": {"method": "r²SCAN", "program": "dft", "energy_above_hull_meV_per_atom": 11, "magnetic_order": "antiferromagnetic"}, "notes_on_the_results": {"notes": ["Another cut of this face gives 1.28 J/m², as the mean of its two sides.", "The remaining notes are on the crystal's structure and ground state.", "The crystal lies 11 meV per atom above another structure of this formula, one from the Materials Project in space group P6_3/mmc."]}, "run_times": {"this_property": ["The learned potential PET-OMat, first guess at the structure, which DFT may not use (24 atoms): 7 s on 4 vCPUs (AMD EPYC).", "The learned potential PET-OMat, screening and relaxations of candidate slabs, 4 runs: from 66 s (at most 96 atoms, 1 face) to 3.4 min (at most 96 atoms, 9 faces) on 16 vCPUs (AMD EPYC), summing to 7.9 min.", "r²SCAN relaxation in a fixed cell, 4 runs (spin-polarised, cell with vacuum): from 50 s (24 atoms, 36 k-points, 4 steps) to 2.7 min (72 atoms, 15 k-points, 5 steps) on 16 vCPUs (AMD EPYC), summing to 6.6 min.", "r²SCAN single point, 8 runs (spin-polarised): from 58 s (24 atoms, 567 k-points) to 3.9 min (72 atoms, 35 k-points, cell with vacuum) on 16 vCPUs (AMD EPYC), summing to 14 min.", "Together these used 7.7 vCPU-hours.", "These runs were for 4 cuts of its faces together."]}}